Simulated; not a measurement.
{"formula": "Cs4Ce3USe8", "space_group": "R-3m", "property": "Bader charges", "method": {"name": "r²SCAN+rVV10, with Bader's analysis of the density", "program": "our DFT code", "known_error": "In our tests on over 100 crystals, our DFT code's and VASP's mean charges of an element differed by 0.01 e in the median, and by about 0.3 e at most, in perchlorates, where our DFT code's match a calculation with all the electrons."}, "notes": ["A Bader charge is not an oxidation state: in a salt it's usually smaller, and in an alloy it also counts how the atoms share the space.", "Our own script averages the atoms' charges, and gives any maximum of the density on a bond between two like atoms of a non-metal or metalloid to those atoms.", "The values leave out spin–orbit coupling.", "The remaining notes are on the crystal's structure and ground state.", "r²SCAN leaves the 4f electron of trivalent Ce at the Fermi level, which can make an insulator a metal. A partly filled 4f shell has several states in r²SCAN, and a calculation can end in one that is up to 0.1 eV per atom above the lowest.", "A partly filled 5f shell has several states in r²SCAN, and a calculation can end in one that is up to 0.1 eV per atom above the lowest, with another gap and another ranking of the magnetic orders.", "The ground state's moments on uranium are the spins alone, without the orbital moments that spin–orbit coupling brings. The real moments on uranium, and their order, may be quite different, or they may vanish.", "r²SCAN puts the filled 5f levels of uranium too high and the empty ones too low, so the real gap may be much wider than r²SCAN's.", "r²SCAN+rVV10 can choose the wrong magnetic order, or give one to a crystal that really has none."], "caution": "The crystal's structure or ground state is in some doubt; see the notes after the results.", "values": {"mean_charges_e": {"Cs": 0.77, "Ce": 1.81, "U": 1.86, "Se": -1.3}, "mean_basin_volumes_Å3": {"Cs": 38.6, "Ce": 21.8, "U": 23.2, "Se": 39.2}}, "structure": {"cell": {"a": 8.792, "c": 24.951}, "sites": [["Cs", "3a", 0, 0, 0], ["Cs", "9e", 0.5, 0, 0], ["Ce", "9d", 0.5, 0, 0.5], ["U", "3b", 0, 0, 0.5], ["Se", "6c", 0, 0, 0.2306], ["Se", "18h", 0.1655, 0.8345, 0.5637]], "relaxed_in": "r²SCAN+rVV10", "starting_structure": "a calculated one from the Alexandria database"}, "ground_state": {"method": "r²SCAN+rVV10", "program": "our DFT code", "energy_above_hull_meV_per_atom": 0, "magnetic_order": "ferromagnetic", "kind_of_order_is_decided_in_this_method": false}, "notes_on_the_results": {"notes": ["The remaining notes are on the crystal's structure and ground state.", "The magnetic order is undecided, since the lowest states are too close to rank with confidence.", "The gap depends on the order: in r²SCAN+rVV10 and on the same k-points, another state, with opposed spins and no net moment, has a gap that is 0.09 eV wider."]}, "run_times": {"this_property": ["Our DFT code, r²SCAN+rVV10 single point with Bader charges (16 atoms, 98 k-points, spin-polarised): 3.3 min on 16 vCPUs (AMD EPYC)."]}}